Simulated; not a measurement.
{"formula": "Ga2ZrBr4Cl2", "space_group": "C2/m", "property": "band gap", "method": {"name": "HSE06, without phonons or spin–orbit coupling, but for the values that name the coupling", "program": "dft", "known_error": "In our tests on 31 oxides and halides of Zn, Cd, Ga, In, Ge, Sn or Sb, HSE06's gap was nearly always narrower than the measured one, by 0.55 eV on average."}, "notes": ["HSE06's band edges were sought on its k-mesh, at points where the ground state's bands lie at or near their edges, and where its own levels pointed to a narrower gap. So a place that symmetry doesn't fix is usually taken from those bands, and is only rough.", "Coordinates of k are in the reciprocal axes of the conventional cell."], "caution": "The crystal's structure or ground state is in some doubt; see the notes after the results.", "structure": {"cell": {"a": 12.081, "b": 7.354, "c": 6.222, "beta": 101.63}, "sites": [["Ga", "4i", 0.2848, 0, 0.7699], ["Zr", "2a", 0, 0, 0], ["Br", "8j", 0.101, 0.2498, 0.8033], ["Cl", "4i", 0.1616, 0, 0.3082]], "relaxed_in": "r²SCAN+rVV10", "starting_structure": "a calculated one from the Alexandria database"}, "values": {"band_gap_eV": 3.08, "gap_type": "indirect", "valence_top_at": "near k = (1, 0.2, 0)", "conduction_bottom_at": "Γ", "least_direct_gap_eV": 3.35, "least_direct_gap_at": "zone-boundary point k = (1, 0, 0)", "band_gap_with_spin_orbit_eV": 3.06}, "ground_state": {"method": "r²SCAN+rVV10", "program": "dft", "energy_above_hull_meV_per_atom": 65, "band_gap_eV": 2.51, "magnetic_order": "none"}, "notes_on_the_results": {"notes": ["The gap with spin–orbit coupling is HSE06's, less the 0.02 eV that the coupling takes from the gap in r²SCAN on this structure.", "The remaining notes are on the crystal's structure and ground state.", "The crystal's relaxation moved far from the starting structure."]}, "run_times": {"this_property": ["HSE06 single point with band energies (9 atoms, 36 k-points, bands at 6 k-points): 14 s on 16 vCPUs (Intel Xeon).", "r²SCAN single point, 2 runs (9 atoms): 6 s (36 k-points) and 14 s (150 k-points) on 4 vCPUs (Intel Xeon).", "r²SCAN single point with band energies, 2 runs (9 atoms, 36 k-points): 8 s (bands at 26 k-points) and 15 s (bands at 84 k-points) on 4 vCPUs (Intel Xeon).", "r²SCAN+SOC single point with band energies (9 atoms, 36 k-points, with a search for the band edges over many further k-points): 6 s on 16 vCPUs (AMD EPYC).", "Together these used 8.2 vCPU-minutes.", "Of these, the runs added for a study of the band edges with spin–orbit coupling (methods run: r²SCAN, r²SCAN+SOC) used 4.5 vCPU-minutes.", "A calculation may also rest on runs that weren't added for it."]}}